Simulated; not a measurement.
{"formula": "CuPd2O4", "space_group": "Fd-3m", "property": "orbital make-up of the electronic states", "method": {"name": "r²SCAN+U (U = 3 eV on Cu), with Löwdin's projections of the states", "program": "our DFT code", "known_error": "In our tests on eleven compounds of Cr to Ni, VASP's U, which acts on other orbitals than our DFT code's, gave the d states 1 to 9 points more of the valence edge, in one made the lowest empty state another band's, and moved the d states' centre up by up to 0.4 eV and the anion's p down by up to 0.6 in the five where those were compared, while another choice of orbitals often changes a share by 10 to 60% of itself."}, "notes": ["Our DFT code projects the states on free atoms' orbitals, made orthogonal by Löwdin's method, and our own script averages over energy, so counts and shares are approximate.", "A shell's centre is the mean energy of the middle 80% of its filled states, over all its element's atoms, and its marks are the means around their 10% and 90% points. Its count includes its share of the bonds, so a formally empty shell has one too.", "What a shell has below the lowest energy that is counted, as in the 2s bands of N, O and F, is left out, so its count can be short.", "Energies are from the Fermi level, and states are counted down to −12 eV. A shell may have gaps between its marks, so its centre is a mean and needn't be a level. Weight in a distant band can pull a mark far out, and the centre too.", "The U lowers the filled states of the shell that it acts on and raises the empty ones, so these figures depend on its size.", "Densities of states are of both spins, and are converged to about 5%, except beside narrow peaks and in dips. Those at the Fermi level are averaged over about 0.1 eV, so beside a steep edge they take in its tail.", "The rest of the states lies in shells that aren't named, such as most elements' outer s, or in no orbital, as between the atoms. Most metals' empty p shells aren't projected on, so their neighbours' counts and shares take in part of that weight."], "caution": "The crystal's structure or ground state is in some doubt; see the notes after the results.", "structure": {"origin_choice": 2, "cell": {"a": 8.641}, "sites": [["Cu", "8a", 0.125, 0.125, 0.125], ["Pd", "16d", 0.5, 0.5, 0.5], ["O", "32e", 0.2613, 0.2613, 0.2613]], "relaxed_in": "r²SCAN+U (U = 3 eV on Cu)", "starting_structure": "a calculated one from the Open Quantum Materials Database"}, "values": {"filled_shells": {"Cu 3d": {"electrons_per_atom": 9.6, "centre_eV": -2.42, "lower_mark_eV": -4.6, "upper_mark_eV": -1.5}, "Pd 4d": {"electrons_per_atom": 8.1, "centre_eV": -4.61, "lower_mark_eV": -7.6, "upper_mark_eV": -2.2}, "O 2p": {"electrons_per_atom": 4.9, "centre_eV": -5.49, "lower_mark_eV": -7.6, "upper_mark_eV": -2.2}}, "states_at_the_fermi_level_per_eV_per_atom": 0.47, "mean_states_per_eV_per_atom_in_ranges_from_the_fermi_level": {"−1.5 to 0 eV": 0.27, "−0.3 to 0 eV": 0.37, "0 to 0.3 eV": 1.04, "0 to 1.5 eV": 0.67}, "shares_at_the_fermi_level_percent": {"Pd 4d": 46, "O 2p": 39, "Cu 3d": 6, "the rest": 9}, "states_at_the_fermi_level_per_eV_per_atom_of_its_element": {"Cu 3d": 0.18, "Pd 4d": 0.76, "O 2p": 0.32}}, "ground_state": {"method": "r²SCAN+U", "program": "our DFT code", "energy_above_hull_meV_per_atom": 132, "magnetic_order": "none"}, "notes_on_the_results": {"notes": ["Within 1.5 eV of the Fermi level the density of states, per eV and atom and averaged over about 0.1 eV, is highest (1.77) at the lower end of that range. Within 1.5 eV of the Fermi level it is lowest (0.000) at the upper end of that range.", "The remaining notes are on the crystal's structure and ground state.", "The crystal comes out as a metal with its U, which suits insulators: a U favours moments, and an order of charges or orbitals that would open a gap can be missed."]}, "run_times": {"this_property": ["Our DFT code, r²SCAN+U single point with density of states (14 atoms, 7×7×7 k-mesh, 13×13×13 k-mesh for the density of states): 12 s on 16 vCPUs (AMD EPYC)."]}}